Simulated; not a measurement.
{"molecule": "Se(NEt2)(OH)", "what": "The cross section and rate for the ionisation of (diethylamido)(hydroxo)selenium by electrons, with its polarisability, in the gas", "formula": "C4H11NOSe", "ligands": {"NEt2": "diethylamido", "OH": "hydroxo"}, "about": "Each species is calculated as one molecule in vacuum, in its lowest form found. Molecules are chosen to fill series, and some have never been made.", "series": ["The ions of M(NEt2)(OH), in the gas", "The ions of Se(OH)X, in the gas", "The ions of Se(NEt2)X, in the gas"], "method": {"structure": "The lowest form found of the neutral, a singlet, from starts that the learned potential OrbMol-v2 proposed. It was relaxed in ωB97X-D3(BJ), in PySCF.", "cross_section": "The binary-encounter-Bethe (BEB) model of Kim and Rudd (Phys. Rev. A 50, 3954), a formula with no fitted constant, on the binding and kinetic energies of Hartree–Fock orbitals from PySCF 2.15.1. Those are in def2-TZVP. The level with the largest share (92%) of the orbital that ωB97X-D3(BJ)'s ion lacks is moved to ωB97M-V's vertical ionisation energy, as is any that lies above that, and the others keep Hartree–Fock's energies, which are often too deep. The rates depend strongly on those levels, so they're rougher than the peak. It's the total over all the ions that a collision gives, but leaves out excitation followed by autoionisation. Orbitals of like energies are listed together. Atoms beyond Ne have that basis uncontracted, and SBKJC core potentials, after Huo and Kim (Chem. Phys. Lett. 319, 576). Ionisation from those cores is left out.", "on_G₀W₀'s_levels": "The same sum, on ωB97X-D3(BJ)'s orbitals in that basis, with their binding energies from PySCF's G₀W₀ (density-fitted, by analytic continuation), and with no level moved. Each estimates a band of the photoelectron spectrum, without spin–orbit coupling, though beyond about 20 eV a real band often breaks up into satellites. Levels that DFT puts deeper than 40 eV only keep DFT's energies, and are marked so. A level's make-up is Löwdin's, in the free atoms' orbitals.", "dipole_and_polarisability": "ωB97M-V without its VV10 term, in PySCF, with all electrons in x2c-TZVPPall and diffuse functions. The polarisability is the electronic part alone, from the dipole in small static fields."}, "checks_against_measurements": ["On 13 measured peak cross sections of main-group molecules (etchants, CO2 and halides of Si, Ga, Ge and Sn), BEB on Hartree–Fock's levels is off by a mean of 1.54 Å² (20.6%), and it misses the limits that were set beforehand (20% in values, 50% in their differences, and 85% of those with the right sign). Its mean signed error is -9.8%, and its largest is 3.71 Å². Its differences between related molecules are 38% off, and 10 of the 11 that are clearly not zero have the right sign. On those 13, BEB on G₀W₀'s levels is off by 22.7%, and misses the limits too. On 7 more (alcohols, oxides of nitrogen and C2H2), which are too few to judge, the two are off by 12.5% and 20.6%, or 16.1% and 19.5% with a rough value for SiMe4.", "The rates, and the cross sections away from the peak, aren't checked.", "On 240 measured photoelectron bands up to 20 eV, of 50 small closed-shell molecules with no metal (matched in order), G₀W₀ is off by a mean of 0.24 eV (1.6%) and at most 1.0 eV, which passes the limit of 3% that was set beforehand. On 58 measured first bands of closed shells, many with heavy atoms, G₀W₀ is off by a mean of 0.15 eV (1.3%) and at most 0.5 eV, which passes the limit of 3% that was set beforehand. Radicals' aren't checked.", "On 16 measured polarisabilities (of hydrides, halides, three metallocenes and OsO4), ωB97M-V is off by a mean of 0.31 Å³ (3.6%), which passes the limit of 6% that was set beforehand, as do its trends. It had no case like this one, so this counts as unchecked."], "vertical_ionisation_energy_eV": {"ωB97M-V": 8.47, "PBE0-D3(BJ)": 8.31, "r²SCAN-D4": 8.18, "B2GP-PLYP-D3(BJ)": 8.42, "CCSD(T)": 8.5}, "Hartree–Fock_orbitals_[binding_eV,kinetic_eV,electrons]": [[9.0, 23.1, 2, "moved to the ionisation energy"], [10.3, 45.4, 2], [12.0, 40.4, 2], [13.1, 31.6, 2], [13.6, 33.6, 2], [14.1, 33.5, 4], [14.3, 46.3, 2], [14.8, 30.5, 2], [15.0, 36.9, 2], [15.7, 33.8, 2], [17.0, 31.8, 4], [17.8, 27.7, 2], [18.2, 41.7, 2], [20.9, 35.7, 2], [23.3, 35.8, 2], [24.4, 29.3, 2], [26.8, 34.5, 2], [28.1, 36.3, 2], [33.3, 45.7, 2], [36.3, 67.1, 2], [305.8, 435.9, 8], [423.9, 601.9, 2], [559.7, 794.5, 2]], "BEB_cross_section_Å²": {"10 eV": 0.371, "12 eV": 1.02, "15 eV": 2.47, "20 eV": 6.21, "30 eV": 12.0, "50 eV": 17.0, "70 eV": 18.1, "100 eV": 17.7, "200 eV": 14.1, "500 eV": 8.32, "1000 eV": 5.04}, "its_peak": {"eV": 76, "Å²": 18.1}, "BEB_rate_coefficient_for_Maxwellian_electrons_m³_per_s": {"kT = 2 eV": {"value": 5.6e-16, "with_the_methods'_highest_and_lowest_ionisation_energies": [5.5e-16, 6.5e-16]}, "kT = 3 eV": {"value": 3.9e-15, "with_the_methods'_highest_and_lowest_ionisation_energies": [3.9e-15, 4.2e-15]}, "kT = 5 eV": {"value": 2.4e-14, "with_the_methods'_highest_and_lowest_ionisation_energies": [2.4e-14, 2.5e-14]}, "kT = 10 eV": {"value": 1.2e-13, "with_the_methods'_highest_and_lowest_ionisation_energies": [1.2e-13, 1.2e-13]}}, "on_G₀W₀'s_levels": {"G₀W₀_levels_[binding_eV,kinetic_eV,electrons,make-up]": [[8.6, 25.9, 2, "82% Se 4p"], [9.2, 46.1, 2, "59% N 2p"], [11.0, 49.6, 2, "49% O 2p"], [12.4, 32.2, 2, "50% C 2p, 42% H 1s"], [12.6, 37.8, 2, "33% C 2p, 28% H 1s"], [13.0, 34.6, 2, "49% C 2p, 30% H 1s"], [13.0, 41.5, 2, "39% O 2p, 27% C 2p"], [13.3, 32.3, 2, "62% C 2p, 30% H 1s"], [13.9, 33.1, 4, "50% C 2p, 23% H 1s"], [14.5, 35.1, 2, "49% C 2p, 20% H 1s"], [15.7, 32.2, 4, "47% C 2p, 20% H 1s"], [16.3, 28.6, 2, "50% C 2p"], [16.7, 38.5, 2, "30% O 2p, 27% C 2p"], [18.9, 36.8, 2, "26% H 1s, 23% C 2p"], [20.8, 36.8, 2, "36% C 2s, 31% H 1s"], [21.8, 32.5, 2, "27% Se 4s, 20% C 2s"], [23.6, 33.4, 2, "35% C 2s"], [24.6, 37.3, 2, "57% C 2s, 24% H 1s"], [28.3, 47.4, 2, "41% N 2s, 22% C 2s"], [30.9, 64.9, 2, "65% O 2s"], [279.8, 435.5, 8, "99% C 1s", "DFT's"], [392.7, 601.4, 2, "100% N 1s", "DFT's"], [523.1, 793.9, 2, "100% O 1s", "DFT's"]], "BEB_cross_section_Å²": {"10 eV": 0.423, "12 eV": 1.2, "15 eV": 3.22, "20 eV": 7.66, "30 eV": 14.1, "50 eV": 19.4, "70 eV": 20.5, "100 eV": 19.9, "200 eV": 15.7, "500 eV": 9.18, "1000 eV": 5.55}, "its_peak": {"eV": 73, "Å²": 20.5}, "BEB_rate_coefficient_for_Maxwellian_electrons_m³_per_s": {"kT = 2 eV": 6.7e-16, "kT = 3 eV": 4.8e-15, "kT = 5 eV": 2.9e-14, "kT = 10 eV": 1.4e-13}, "agreement": "Its first level, at 8.57 eV, is 1% above ωB97M-V's vertical ionisation energy. Its peak is 13% above that on Hartree–Fock's levels, and its rate at kT = 3 eV is 22% above theirs."}, "in_ωB97M-V": {"dipole_moment_D": 1.97, "mean_polarisability_Å³": 13.7}, "atoms_in_ωB97X-D3(BJ)_Å": "Se 0.000 0.000 0.000; C -2.109 -2.007 1.524; C -2.485 -0.576 1.165; N -1.333 0.332 1.143; C -1.639 1.738 1.429; C -2.505 2.434 0.381; H -1.430 -2.442 0.776; H -1.603 -2.040 2.501; H -3.012 -2.635 1.574; H -3.030 -0.553 0.202; H -3.182 -0.180 1.923; H -2.135 1.771 2.416; H -0.679 2.265 1.534; H -2.010 2.419 -0.602; H -3.486 1.943 0.276; H -2.684 3.482 0.670; O -0.707 0.379 -1.634; H -1.074 -0.442 -1.983", "run_times": ["ωB97X-D3(BJ) relaxations of a neutral species, with its vibrations, and its single points in four functionals and with spin–orbit coupling, and its ions at that structure, its Hartree–Fock orbitals and its dipole in small fields, in PySCF (18 atoms): 773 s on 8 vCPUs (AMD EPYC).", "ωB97X-D3(BJ) single points of a neutral and its cation, with the neutral's Hartree–Fock orbitals and G0W0 levels, in PySCF (18 atoms): 123 s on 8 vCPUs (AMD EPYC)."]}